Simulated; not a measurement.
{"formula": "SiC", "space_group": "F-43m", "property": "point defect", "of": {"defect": "As on C's site"}, "method": {"name": "r²SCAN supercell at one k-point, searched from several starting structures in PBEsol, corrected for its size, and set against HSE06's band edges, with the energies of the states that are stable or nearly so from a larger supercell of 144 atoms", "program": "VASP 6.6.1, with our DFT code for the band edges and the permittivity, and pydefect 0.10.1 for the correction", "known_error": "This sort of defect wasn't checked systematically, but donors' levels deeper than 0.1 eV were 0.4 eV from measured ones on average, and anion vacancies' 0.6 eV; formation energies were 0.5 eV off for Schottky and Frenkel pairs, nearly all in halides, and a like calculation of neutral oxygen vacancies was 0.8 eV off; those tests had no larger supercell."}, "notes": ["Charges from +1 to −1 were calculated, in a supercell of 72 atoms whose images lie 9.7 Å apart. There, at one mean-value k-point, away from Γ, VASP relaxed nine defect structures with PBEsol, and then, with r²SCAN, the best at each charge that the defect held. A relaxation stops, often at its first step in the second functional, once it is predicted to gain under 4 meV more in the first or 8 meV in the second, and that gain is counted. One that runs out of steps may have up to 50 meV left. The size correction (after Kumagai and Oba) uses a static permittivity of 9.8.", "Only the nearest neighbours are listed, so longer bonds may be left out.", "The remaining notes are on the crystal's structure and ground state.", "The gap in r²SCAN is typically 20 to 30% too narrow, by our tests."], "caution": "Some of these results are doubtful; see the notes after them.", "structure": {"cell": {"a": 4.356}, "sites": [["Si", "4a", 0, 0, 0], ["C", "4c", 0.25, 0.25, 0.25]], "relaxed_in": "r²SCAN", "starting_structure": "a measured one from the Crystallography Open Database"}, "values": {"host_band_gap_eV": 2.23, "stable_charges": [1, 0], "further_charges_may_be_stable": true, "transition_levels": [{"charges": "+1/0", "above_valence_band_eV": 2.19, "below_conduction_band_eV": 0.04, "kind": "shallow donor"}], "formation_energy_with_fermi_level_at_valence_band_top_eV": {"+1": 1.2, "0": 3.39}, "formation_energy_with_fermi_level_in_mid_gap_eV": 2.32, "growth_for_these_energies": {"favours_the_defect": "most", "chemical_potentials_from_elements_at_0_K_eV": {"As": -0.09, "C": -0.44}, "in_equilibrium_with": ["solid SiAs (structure by analogy)"]}}, "measured": ["Measured on SiC (4H, P63mc): defect level below the conduction band 127 meV (for As, donor, cubic site).", "Measured on SiC (4H, P63mc): defect level below the conduction band 67 meV (for As, donor, hexagonal site, Hall effect)."], "ground_state": {"method": "r²SCAN", "program": "our DFT code", "energy_above_hull_meV_per_atom": 0, "magnetic_order": "none"}, "notes_on_the_results": {"notes": ["Aligned by the mean electrostatic potential, HSE06's valence-band top lies 0.50 eV below r²SCAN's, and its conduction-band bottom 0.01 eV above r²SCAN's, whose gap is 1.72 eV with the supercell's settings. Unless it is said below, a deep level stays put while those edges move, so its depth changes by that edge's shift.", "With r²SCAN, VASP also relaxed the states that are stable or nearly so in a larger supercell, of 144 atoms whose images lie 12.7 Å apart, and corrected them likewise. That changed their energies by −0.07 eV at +1. The results include those changes, while the structures and any other state's energy are the first cell's. Counting from the valence-band top, the first cell alone gave (+1/0) shallow, about 0.042 eV from the conduction-band bottom by a hydrogen-like model.", "The level (+1/0) is shallow: no deeper state of its electron was found by a search that began in PBEsol, and a hydrogen-like model with a calculated band mass of 0.29 free-electron masses binds it by roughly 0.042 eV.", "At a charge of +1, it has 4 Si at 2.18 Å, where C had 4 Si at 1.89 Å.", "At a charge of −1 the extra electrons spread widely from each of the search's usual starting structures that settled in PBEsol, whose conduction band lies too low. So three distorted starting structures were relaxed again at a k-point where that band lies 0.87 eV higher. None gave a settled structure with those electrons localised in the gap. A DX centre isn't ruled out.", "The supercell's shape and volume were held, and the strain around this As reaches its images, so the formation energies may be too high or too low.", "The functionals r²SCAN and HSE06 agree that this defect can turn positive (a donor level), and that it is stable at a charge of +1 and 0. A level counts here however deep it is, and needn't dope the crystal. Further charges may be stable in each. The one level that can be compared is (+1/0): r²SCAN and HSE06 make it shallow by the same hydrogen-like model, and differ by under 1% of the gap. These results aren't independent: the hybrid starts from r²SCAN's structures and spins and tries no other charge, and r²SCAN takes HSE06's band edges. The defect wasn't calculated in DD-RSH-CAM.", "Across a series of dopants on C's site in this crystal, r²SCAN, HSE06 and DD-RSH-CAM only partly agree on the trend of the levels that all three give as values. Among 7 dopants, 14 pairs of those levels have the same charges and lie at least 5% of the gap apart in some functional, and all three put 10 of these pairs in the same order. That leaves out any level that one of them doesn't settle, on which they may agree less. On whether a dopant can turn positive, negative, both or neither anywhere in the gap, they agree for 7 of the 7 whose stable charges all three give."]}, "run_times": {"this_property": ["Our DFT code, r²SCAN single point (2 atoms, 432 k-points): 3 s on 4 vCPUs (AMD EPYC).", "Our DFT code, HSE06 single point with band energies (2 atoms, 432 k-points, bands at 1 k-point): 4 s on 16 vCPUs (AMD EPYC).", "Our DFT code, r²SCAN single point with band energies (2 atoms, 10×10×10 k-mesh, bands at 4 k-points): 3 s on 4 vCPUs (AMD EPYC).", "Our DFT code, r²SCAN DFPT Γ-point phonons, permittivity and Born charges with their ground state (2 atoms, 432 k-points, further k-points of its own for the field's response): 5 s on 4 vCPUs (AMD EPYC).", "pydefect, finite-size charge corrections, 9 runs: 2 to 3 s each on 4 vCPUs (AMD EPYC), summing to 25 s.", "Its runs, timed or not, include those on the perfect crystal, and any on an element, but not those behind its hull of competing phases."]}}